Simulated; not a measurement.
{"film": "amorphous In–Sn oxide (In:Sn = 9:1)", "atoms_in_a_cell": {"In": 54, "Sn": 6, "O": 93}, "method": "Plane-wave PAW calculations in our DFT code, on periodic amorphous cells of 52 to 72 metal atoms, which a learned potential quenched and r²SCAN relaxed. The other methods are single points there, and the nuclei are at rest. DD-PBE0 has 1/ε∞ of exact exchange, and HISS is a double range-separated hybrid. DD-RSH-CAM has Thomas and Fermi's range here, counting any filled outer d shells, which isn't fitted to ε(q) as the published method's is. In the gaps that share is 0.242 and that range 1.28 Å⁻¹, while for ε∞ DD-PBE0's share is 1.11 over r²SCAN's ε∞ of the cell. The structures are from the one k-point (¼, ¼, ¼), and the levels and masses from a 2×2×2 mesh that includes Γ. Permittivities are by perturbation theory, with the field on a shifted 2×2×2 mesh in r²SCAN, and at that one k-point in DD-PBE0, which lowered a hybrid's ε∞ by 1% in a cell of InGaZnO₄. The middle of the smooth cutoff is at 540 eV, or 510 in the hybrids and 570 in TASK, and the ageing's trials were at 330.", "film's_making": "The film is modelled by 6 cubic and periodic cells of 153 atoms, with no surface and no hydrogen of their own. They're fully oxidised (In at +3, Sn at +4), so no cation dopes them, and they have no carriers. A learned potential cooled each from a melt, at 30 K/ps from 1,900 to 700 K, at no pressure. Its cations began mixed at random, and cells so small can't show whether they would separate. 6 more of this film's cells were dropped for beginning to crystallise. r²SCAN relaxed the cells to zero pressure, though a cube keeps a shear stress, mostly of 1 to 2 GPa, and aged them: it put a vacancy (neutral, and +2) or a proton at each O, or a hydride beside each metal atom, relaxed, undid that and relaxed again, and kept forms that were over 0.04 eV lower with no O–O or metal–metal bond. A wider search can still find lower ones. A sputtered or ALD film isn't made so, and its structure may differ.", "definitions": "The gap is from the highest filled level to the lowest empty one. The former is a localised tail state, so it isn't a Tauc gap. An edge's zero is the electrostatic potential within 0.5 Å of the O nuclei, less the free atom's, as a mean. It depends on the PAW datasets, so only changes between films in one method mean anything. Those aren't band offsets, since the zero moves with O's neighbours, as a core level does. The mass is the mean of three at the conduction band's minimum, with no carriers. The ions' part is harmonic and at fixed strain, and one soft mode can raise it greatly, so a film's is its cells' median. A metal atom is bonded to each O within 2.65 Å for In and 2.6 Å for Sn. The number of atoms that a state is spread over is the inverse of the sum of their shares' squares. Bragg strength is the mean of the three largest |⟨exp(ik·r)⟩|², and crystal-like atoms are counted by Steinhardt's q₆, each for the more ordered of the cations and the anions. A cell that passed 0.35 or 25% was dropped.", "known_errors": "The following tests are of the same methods in amorphous In–Ga–Zn oxides, and not in this film. In one cell of InGaZnO₄, Γ alone gave gaps within 0.05 eV (1.1%) of this mesh's in r²SCAN, TASK, HSE06, PBE0, DD-RSH-CAM and G₀W₀, and finer meshes raised r²SCAN's ε∞ by 0.4%. G₀W₀'s gap there, at Γ, was 21% wider from HSE06 than from r²SCAN. Before any ageing, eight cells of InGaZnO₄ that were three times as large had mean gaps at Γ 11 ± 4% narrower in r²SCAN and 7 ± 2% in HSE06 than eight of 168 atoms (with standard errors). So the gap isn't converged in size, probably since a larger cell holds a deeper tail state. In r²SCAN those cells were 1.3 ± 0.8% denser, and their mean bonds 0.1 to 0.2% longer. For ten cells drawn at random across the films, r²SCAN in VASP (at 600 eV, with its own PAW datasets) gave gaps at Γ 1.2 to 2.7% narrower than our DFT code's, and pressures of 0.8 to 1.1 GPa, which our DFT code's stiffnesses turn into 0.8 to 1.2% more volume. With harder datasets, at 750 eV and Γ alone, one of them had −0.6 GPa.", "lab_check": "Measured amorphous oxides with Sn, Si or Mg were compared with the nearest of our films, or with a mean of two. Films with W, Al, Hf or any other added cation weren't checked, nor were any masses, edges or permittivities. Four densities, of In–Si and In–Sn oxides, were 7.2% off in r²SCAN (root mean square), and their changes by 60% of the measured ones, which misses our bars of 5 and 50%. In–Si's three were 5 to 9% too high and In–Sn's 4% too low, but they were measured in different ways. With no bar set, ours were 16 and 21% denser than an ALD Sn–Zn oxide and SnO₂ from solution. The peaks of nine In–O, Sn–O and Zn–O bond lengths were 0.8% off (root mean square), within our bar of 2%. Against six measured gaps of oxides with Sn or Mg, HSE06's were 17 to 45% too narrow (31% on average), which misses our bar of 15%, r²SCAN's 63% and TASK's 36%, while DD-RSH-CAM's were on average 18% too wide. HISS's and DD-PBE0's were 12 and 15% off, either way (root mean squares). No method gave the changes from film to film better than guessing none, though the papers' ways of reading a gap differ by about as much as their films do. A measured gap is an extrapolated onset, which leaves out the tail states that set these.", "cell": 3, "structure_in_r²SCAN": {"cube's_side_Å": 12.6639, "positions_Å": ["In 11.002 7.263 10.927", "In 2.640 4.655 3.717", "In 9.257 4.994 3.364", "In 1.972 2.434 9.718", "In 9.278 3.444 6.159", "In 5.326 12.344 4.529", "In 9.357 9.618 8.924", "In 10.865 4.164 0.256", "In 2.336 1.194 5.077", "In 11.128 10.629 11.506", "In 0.407 11.916 8.961", "In 5.702 5.705 3.525", "In 2.870 3.945 7.141", "In 1.891 10.430 5.256", "In 11.920 8.558 4.173", "In 1.307 9.247 10.738", "In 0.278 5.407 2.156", "In 7.766 6.126 9.854", "In 11.957 12.259 5.213", "In 10.584 7.757 1.385", "In 6.632 2.549 8.682", "In 0.216 11.816 1.942", "In 4.371 7.596 10.686", "In 2.218 12.339 11.666", "In 7.299 11.382 1.794", "In 5.481 5.901 7.108", "In 12.507 2.413 7.091", "In 7.185 5.209 0.568", "In 3.303 9.570 8.293", "In 5.089 1.867 11.989", "In 10.228 0.645 1.171", "In 11.669 1.716 10.974", "In 12.134 9.094 7.609", "In 4.518 4.497 10.160", "In 1.278 5.977 11.803", "In 1.504 6.203 8.563", "In 12.081 5.455 5.944", "In 5.093 10.807 11.300", "In 3.507 0.309 7.764", "In 8.476 10.753 5.580", "In 11.145 4.528 9.210", "In 7.902 8.898 11.924", "In 4.694 8.662 4.673", "In 8.441 2.816 11.338", "In 1.881 8.227 1.859", "In 5.612 8.296 1.450", "In 6.594 8.546 8.094", "In 4.430 1.988 2.377", "In 5.588 2.786 5.710", "In 3.975 4.848 0.741", "In 11.793 2.598 3.576", "In 1.243 2.384 0.782", "In 3.413 11.188 2.334", "In 8.326 8.532 3.362", "Sn 2.138 7.181 5.543", "Sn 6.477 11.893 7.928", "Sn 10.255 0.156 7.924", "Sn 9.311 6.892 6.479", "Sn 7.987 12.361 10.829", "Sn 7.580 2.354 2.573", "O 8.641 8.572 5.473", "O 9.370 0.878 11.792", "O 0.557 7.285 6.955", "O 12.237 0.251 7.297", "O 7.094 11.306 12.366", "O 12.495 7.455 2.310", "O 4.572 11.133 7.654", "O 5.617 4.159 12.067", "O 4.997 3.888 7.842", "O 4.389 1.042 5.877", "O 9.135 2.851 3.762", "O 5.702 4.823 5.355", "O 7.734 10.566 3.673", "O 1.674 10.325 1.546", "O 7.607 6.626 7.701", "O 10.298 8.074 7.826", "O 11.207 11.533 0.705", "O 1.207 10.025 8.492", "O 10.381 5.166 7.335", "O 3.710 6.714 4.311", "O 1.446 8.558 4.128", "O 5.474 6.233 1.393", "O 2.530 4.503 9.318", "O 11.095 4.413 2.423", "O 8.372 0.147 8.733", "O 11.441 0.621 2.959", "O 6.822 12.047 5.947", "O 10.444 3.436 10.934", "O 9.819 5.951 9.984", "O 1.649 0.316 1.003", "O 3.322 0.553 3.334", "O 2.137 2.051 7.579", "O 6.493 11.352 9.873", "O 0.514 4.363 0.171", "O 12.497 2.841 9.257", "O 10.375 9.178 2.936", "O 2.091 12.162 6.368", "O 5.013 9.021 9.323", "O 7.525 9.185 1.338", "O 9.948 12.202 5.928", "O 2.309 5.982 1.768", "O 6.894 1.486 10.804", "O 3.112 6.055 7.008", "O 2.491 7.805 9.595", "O 3.367 2.755 0.635", "O 10.332 2.173 7.534", "O 6.103 1.795 3.874", "O 2.932 8.890 6.316", "O 3.871 8.988 2.242", "O 1.026 5.740 4.518", "O 11.590 2.121 0.488", "O 4.268 12.570 12.163", "O 4.377 4.115 2.750", "O 1.035 3.378 2.747", "O 7.908 8.391 9.848", "O 5.493 0.914 8.333", "O 5.397 11.880 2.424", "O 3.090 10.383 10.881", "O 7.658 6.695 11.917", "O 8.731 3.677 0.547", "O 0.814 11.662 3.917", "O 0.289 1.600 5.127", "O 10.085 8.748 12.269", "O 6.267 7.793 3.531", "O 5.489 7.913 6.477", "O 7.426 2.698 6.750", "O 3.107 3.258 5.169", "O 7.605 3.983 9.796", "O 4.038 2.491 10.311", "O 2.223 0.187 9.495", "O 7.760 10.233 7.614", "O 10.933 6.960 5.110", "O 8.374 0.552 2.040", "O 12.321 10.015 5.705", "O 11.250 3.637 5.288", "O 8.944 6.744 2.278", "O 11.255 6.214 0.077", "O 5.487 8.804 12.045", "O 1.096 1.655 11.435", "O 0.464 11.191 11.112", "O 1.288 7.951 12.404", "O 11.859 8.972 10.143", "O 3.961 10.631 4.433", "O 6.141 2.028 1.173", "O 8.639 5.364 5.299", "O 0.007 5.987 10.075", "O 11.249 0.091 9.818", "O 0.683 4.450 7.239", "O 7.245 4.449 2.610", "O 3.409 5.883 11.611", "O 9.201 10.721 10.733", "O 10.873 10.804 8.193", "O 5.518 6.214 9.462"], "greatest_shear_stress_from_being_held_cubic_GPa": 1.7}, "network_in_r²SCAN": {"percent_of_atoms_by_their_number_of_bonds": {"In": {"4": 2, "5": 43, "6": 52, "7": 4}, "Sn": {"5": 17, "6": 83}, "O": {"3": 40, "4": 59, "5": 1}}, "bonds'_quartiles_Å": {"In–O": [2.111, 2.159, 2.228], "Sn–O": [2.044, 2.069, 2.117]}, "percent_of_linked_polyhedra_that_share": {"a corner": 67, "an edge": 31, "a face": 1}, "radius_of_a_cell's_widest_void_to_the_nuclei_Å": 2.4, "Bragg_strength": 0.22, "percent_of_crystal-like_atoms": 6, "mean_Bader_charges_e": {"In": 1.94, "Sn": 2.54, "O": -1.29}}, "edge_states_in_HSE06": {"highest_filled": {"atoms_that_it_is_spread_over": 4, "percent_on": {"In": 4, "Sn": 1, "O": 95}}, "lowest_empty": {"atoms_that_it_is_spread_over": 144, "percent_on": {"In": 43, "Sn": 4, "O": 53}}}, "warnings_on_these_values": ["permittivities: soft_polar_mode", "DD-PBE0's ε∞: coarse_field_mesh"], "values": {"gap, in eV": {"r²SCAN": 1.15, "TASK": 2.03, "HSE06": 2.1, "HISS": 3.06, "DD-PBE0": 2.72, "DD-RSH-CAM": 3.42}, "valence edge against a reference at the O atoms, in eV": {"r²SCAN": -10.53, "TASK": -11.07, "HSE06": -11.25, "HISS": -12.3, "DD-PBE0": -11.61, "DD-RSH-CAM": -12.33}, "conduction edge against a reference at the O atoms, in eV": {"r²SCAN": -9.38, "TASK": -9.03, "HSE06": -9.15, "HISS": -9.25, "DD-PBE0": -8.89, "DD-RSH-CAM": -8.91}, "electron's effective mass, in m₀": {"r²SCAN": 0.189, "TASK": 0.236, "HSE06": 0.21}, "optical permittivity ε∞": {"r²SCAN": 4.53, "DD-PBE0": 4.09}, "ions' part of the static permittivity": {"r²SCAN": 11.8}, "density, in g/cm³": {"r²SCAN": 6.87}, "mean In–O bond, in Å": {"r²SCAN": 2.187}, "mean Sn–O bond, in Å": {"r²SCAN": 2.082}, "mean number of bonds of In": {"r²SCAN": 5.57}, "mean number of bonds of Sn": {"r²SCAN": 5.83}, "mean number of bonds of O": {"r²SCAN": 3.61}}, "ageing_in_r²SCAN": {"trials": 339, "distinct_lower_forms_found,_summed_over_their_rounds": 0, "lower_forms_taken": 0, "each_cell's_fall_in_energy_eV": [0.0], "like_trials_afterwards_at_random_sites": 24, "falls_of_over_0.04_eV_in_those": []}, "note_on_the_runs": "A run of the ageing, or of its test, holds up to about 50 relaxations, of which only the longest gives the steps and atoms below. A figure in a warning there is one run's.", "run_times": ["anneals by molecular dynamics, and relaxations with a learned potential, and not DFT, 3 runs (153 atoms): 106 to 863 s each on one shared H100.", "r²SCAN relaxation of the atoms and the volume, in our DFT code (153 atoms): 231 s on 16 vCPUs (Intel Xeon).", "rough r²SCAN relaxations that age the cell, in our DFT code, 113 runs (152 to 154 atoms): 188 to 964 s each on 8 vCPUs (AMD EPYC, Intel Xeon).", "permittivities by perturbation theory, in r²SCAN and then DD-PBE0, in our DFT code (153 atoms): 79 s on one H100.", "single points in r²SCAN, TASK, HSE06, HISS, DD-PBE0, DD-RSH-CAM, with the search for lower states, in our DFT code (153 atoms): 11,394 s on 32 vCPUs (Intel Xeon).", "effective masses by perturbation theory, in r²SCAN, TASK and HSE06, in our DFT code (153 atoms): 217 s on 32 vCPUs (AMD EPYC).", "r²SCAN relaxations that test the cell's ageing, in our DFT code (152 atoms): 4,631 s on 16 vCPUs (Intel Xeon)."]}